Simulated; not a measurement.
{"material": "amorphous Ga₀.₇Hf₀.₃O₁.₆₅ on Si₃Ge", "family": "amorphous insulators on silicon, germanium and other cubic channels", "design": {"channel": "Si3Ge", "host": "Ga", "guest": "Hf", "share": 0.3, "nitrogen": 0}, "what": "one cell of amorphous Ga₀.₇Hf₀.₃O₁.₆₅", "formula": "Ga30Hf13O71", "method": "Quenched from the melt with the learned potential PET-MAD, which also gave the vibrations, and relaxed with its cell in r²SCAN (our DFT code). The gap with vibrations is from one snapshot, so its difference from the gap at rest is noisy. A gap is at Γ. It passes over one filled level for every 20 anions, and up to as many empty ones that are spread over fewer than ten atoms. The optical permittivity is from r²SCAN in VASP.", "check_against_measurements": {"summary": "This method failed its check, against internal photoemission from one group on 12 channels and photoemission from seven groups on silicon. Between channels, a change in the insulator's conduction edge over the channel's valence edge was 0.68 eV off (root mean square), where 0.5 was allowed and predicting no change gives 0.70. A change of insulator was 0.69 eV off for electrons, against 0.64, and 0.87 for holes, against 0.92. Without silica, both were about twice as far off as predicting no change. Against internal photoemission, the conduction edges of insulators other than silica lay 0.5 eV too low on silicon, on average, and 0.5 eV too high on germanium. Barriers for holes were 0.7 eV too high on average, and Al₂O₃'s and HfO₂'s on silicon 0.9 to 2.3 eV too high. Nine of the alloy channels weren't compared, SiGe among them. The channel's gap, which the barrier for electrons subtracts, is unchecked, as are the density, the permittivity and the bonds.", "properties": {}}, "caveats": ["By our own rule, a cell is partly crystallised if its cations' strongest Bragg peak is over half a perfect crystal's. Glassy ones have 0.15 to 0.4 of it, and some lie between.", "The hybrid's gaps of these glasses can miss those of real films by about 2 eV either way. Silica's is 9.9 eV against a measured 8.9 (Afanas'ev and Stesmans, 2000)."], "quench_ps": 15.3, "partly_crystallised": false, "density_g_cm3": 6.349, "optical_permittivity_zz": 3.546, "gap_ev": {"r2scan": 3.404, "hse06": 4.53, "dielectric_dependent_pbe0": 5.588, "dielectric_dependent_pbe0_with_vibrations": 5.27}, "cations": {"Ga": {"anions_around": 4.333, "median_bond_angstrom": 1.874}, "Hf": {"anions_around": 6.0, "median_bond_angstrom": 2.09}}, "largest_force_left_ev_angstrom": 0.021, "structure_from_learned_potential": {"lattice_angstrom": [[11.32, 0.0, 0.0], [0.0, 11.32, 0.0], [0.0, 0.0, 11.32]], "sites_fractional": [["O", 0.353, 0.8163, 0.2243], ["Ga", 0.3392, 0.928, 0.8797], ["O", 0.4486, 0.2683, 0.4152], ["O", 0.5523, 0.316, 0.8441], ["Ga", 0.3448, 0.6645, 0.8357], ["O", 0.8479, 0.3338, 0.4026], ["Hf", 0.8494, 0.5136, 0.3813], ["Hf", 0.7052, 0.2635, 0.9379], ["Ga", 0.1474, 0.25, 0.9027], ["O", 0.0277, 0.343, 0.9667], ["O", 0.9214, 0.2399, 0.6138], ["Ga", 0.7345, 0.7749, 0.2118], ["O", 0.6353, 0.0876, 0.495], ["Hf", 0.0886, 0.8669, 0.7251], ["O", 0.5073, 0.9104, 0.033], ["Hf", 0.9797, 0.1959, 0.35], ["Ga", 0.1145, 0.6238, 0.8826], ["Ga", 0.3402, 0.5209, 0.0923], ["O", 0.219, 0.1572, 0.5906], ["Hf", 0.6709, 0.7194, 0.496], ["O", 0.954, 0.9892, 0.6596], ["O", 0.0653, 0.1944, 0.7735], ["O", 0.2313, 0.9789, 0.7591], ["O", 0.3481, 0.675, 0.0424], ["O", 0.0281, 0.5696, 0.4386], ["Hf", 0.8956, 0.1314, 0.757], ["O", 0.0178, 0.7338, 0.613], ["O", 0.5498, 0.6919, 0.6255], ["Hf", 0.6071, 0.7648, 0.7979], ["O", 0.2819, 0.2715, 0.2787], ["O", 0.9312, 0.5118, 0.2189], ["Ga", 0.3889, 0.8488, 0.3791], ["O", 0.5091, 0.608, 0.8459], ["O", 0.6415, 0.3404, 0.5588], ["O", 0.2861, 0.496, 0.4376], ["O", 0.8756, 0.7943, 0.1272], ["O", 0.191, 0.7497, 0.8176], ["Ga", 0.1355, 0.4562, 0.4838], ["Hf", 0.1064, 0.7449, 0.445], ["O", 0.546, 0.5903, 0.4216], ["O", 0.4609, 0.1495, 0.654], ["Ga", 0.3877, 0.1393, 0.3154], ["Ga", 0.4627, 0.7778, 0.1073], ["O", 0.4273, 0.4222, 0.0025], ["Ga", 0.8945, 0.9462, 0.5059], ["Ga", 0.2039, 0.7847, 0.1324], ["Hf", 0.4175, 0.2479, 0.9477], ["O", 0.7802, 0.6905, 0.7728], ["O", 0.5622, 0.1746, 0.0293], ["O", 0.0891, 0.6743, 0.0377], ["O", 0.7646, 0.8579, 0.5329], ["Ga", 0.5766, 0.56, 0.2663], ["O", 0.4332, 0.4896, 0.2302], ["O", 0.9692, 0.8296, 0.8541], ["Ga", 0.183, 0.3176, 0.1612], ["Ga", 0.2801, 0.4416, 0.7292], ["O", 0.0347, 0.2742, 0.197], ["O", 0.8045, 0.5881, 0.5449], ["O", 0.2884, 0.2818, 0.8016], ["Ga", 0.0878, 0.2582, 0.6157], ["Ga", 0.2016, 0.0253, 0.0945], ["O", 0.3051, 0.7338, 0.4622], ["Ga", 0.9232, 0.4382, 0.8838], ["Ga", 0.797, 0.4599, 0.1145], ["O", 0.8688, 0.5532, 0.9936], ["O", 0.924, 0.0752, 0.2021], ["O", 0.1531, 0.8901, 0.5468], ["O", 0.6928, 0.7802, 0.9546], ["O", 0.8583, 0.0903, 0.436], ["O", 0.746, 0.9243, 0.2691], ["Hf", 0.7627, 0.2266, 0.5273], ["O", 0.4262, 0.8057, 0.8288], ["Ga", 0.3679, 0.3917, 0.345], ["Ga", 0.0657, 0.5833, 0.1729], ["O", 0.5503, 0.8448, 0.4098], ["O", 0.0977, 0.0793, 0.3799], ["O", 0.9749, 0.8564, 0.3862], ["O", 0.3839, 0.0858, 0.8797], ["O", 0.7627, 0.675, 0.3407], ["Ga", 0.5034, 0.0451, 0.1127], ["O", 0.8368, 0.1225, 0.9301], ["Ga", 0.6357, 0.9843, 0.3699], ["Ga", 0.3111, 0.1248, 0.7247], ["O", 0.1955, 0.48, 0.1582], ["Ga", 0.2015, 0.0319, 0.4878], ["O", 0.2566, 0.274, 0.026], ["Ga", 0.896, 0.6417, 0.6712], ["O", 0.5921, 0.6962, 0.1711], ["O", 0.2534, 0.8949, 0.0115], ["O", 0.3054, 0.6073, 0.6829], ["O", 0.1003, 0.1125, 0.0006], ["Ga", 0.5505, 0.472, 0.9068], ["O", 0.8231, 0.3302, 0.8219], ["O", 0.989, 0.5597, 0.7929], ["Ga", 0.4911, 0.2929, 0.5736], ["O", 0.0843, 0.3082, 0.4489], ["O", 0.7286, 0.1439, 0.6974], ["O", 0.7101, 0.4713, 0.2532], ["O", 0.1414, 0.4137, 0.6444], ["Hf", 0.409, 0.6016, 0.5441], ["O", 0.1339, 0.6999, 0.2665], ["O", 0.6082, 0.9221, 0.7324], ["Ga", 0.9482, 0.9137, 0.2279], ["O", 0.6728, 0.4336, 0.0003], ["O", 0.1089, 0.9179, 0.1786], ["Ga", 0.5962, 0.0536, 0.6518], ["O", 0.2458, 0.522, 0.8794], ["O", 0.5365, 0.072, 0.2693], ["O", 0.3434, 0.0075, 0.4101], ["Hf", 0.9453, 0.18, 0.0654], ["O", 0.3425, 0.0869, 0.1529], ["O", 0.8122, 0.2969, 0.0848], ["Hf", 0.8564, 0.733, 0.9459], ["O", 0.4125, 0.4248, 0.6266]]}, "structure_after_r2scan": {"lattice_angstrom": [[11.264, -0.06, -0.135], [-0.06, 11.277, 0.032], [-0.135, 0.032, 11.426]], "sites_fractional": [["O", 0.349, 0.8081, 0.2219], ["Ga", 0.3403, 0.9274, 0.8851], ["O", 0.4473, 0.269, 0.4177], ["O", 0.5516, 0.3154, 0.844], ["Ga", 0.3465, 0.6653, 0.8382], ["O", 0.8472, 0.3327, 0.4014], ["Hf", 0.849, 0.5128, 0.3821], ["Hf", 0.7057, 0.263, 0.9379], ["Ga", 0.148, 0.2523, 0.9027], ["O", 0.0287, 0.3424, 0.9673], ["O", 0.9196, 0.2427, 0.6162], ["Ga", 0.7337, 0.7739, 0.2111], ["O", 0.6339, 0.0859, 0.4935], ["Hf", 0.0885, 0.8665, 0.7262], ["O", 0.5058, 0.9124, 0.0381], ["Hf", 0.9788, 0.196, 0.3478], ["Ga", 0.1163, 0.6237, 0.8869], ["Ga", 0.341, 0.5194, 0.0864], ["O", 0.2172, 0.1548, 0.5926], ["Hf", 0.6711, 0.7173, 0.4937], ["O", 0.9541, 0.9902, 0.6602], ["O", 0.0662, 0.195, 0.774], ["O", 0.2315, 0.9779, 0.7622], ["O", 0.3578, 0.6707, 0.03], ["O", 0.0274, 0.5685, 0.4415], ["Hf", 0.8946, 0.1321, 0.7574], ["O", 0.0162, 0.7328, 0.6145], ["O", 0.5512, 0.694, 0.6217], ["Hf", 0.6071, 0.765, 0.7948], ["O", 0.2816, 0.2707, 0.277], ["O", 0.9318, 0.5108, 0.2226], ["Ga", 0.3867, 0.8469, 0.3757], ["O", 0.5105, 0.6067, 0.838], ["O", 0.6425, 0.3416, 0.5585], ["O", 0.2858, 0.4953, 0.4358], ["O", 0.8744, 0.7939, 0.1283], ["O", 0.1916, 0.7487, 0.8192], ["Ga", 0.1363, 0.4544, 0.4838], ["Hf", 0.1043, 0.7444, 0.4476], ["O", 0.5424, 0.5874, 0.4208], ["O", 0.4602, 0.1491, 0.6534], ["Ga", 0.3892, 0.1398, 0.3161], ["Ga", 0.46, 0.7768, 0.1064], ["O", 0.4319, 0.4235, 0.0007], ["Ga", 0.8961, 0.9471, 0.5063], ["Ga", 0.1955, 0.7889, 0.1367], ["Hf", 0.419, 0.2488, 0.9484], ["O", 0.7807, 0.6886, 0.7733], ["O", 0.5643, 0.1758, 0.0318], ["O", 0.0927, 0.6756, 0.0408], ["O", 0.7654, 0.8571, 0.531], ["Ga", 0.5755, 0.5589, 0.2669], ["O", 0.4315, 0.4874, 0.2276], ["O", 0.9703, 0.8323, 0.8554], ["Ga", 0.1836, 0.3181, 0.1579], ["Ga", 0.2811, 0.4431, 0.7298], ["O", 0.0363, 0.2736, 0.1965], ["O", 0.8041, 0.5861, 0.5446], ["O", 0.2899, 0.2824, 0.8019], ["Ga", 0.087, 0.2565, 0.6165], ["Ga", 0.2018, 0.0264, 0.0936], ["O", 0.3029, 0.7347, 0.4621], ["Ga", 0.9219, 0.4395, 0.8874], ["Ga", 0.7976, 0.4597, 0.1161], ["O", 0.8731, 0.5547, 0.9973], ["O", 0.9201, 0.0757, 0.2008], ["O", 0.1527, 0.8903, 0.5491], ["O", 0.694, 0.7822, 0.9514], ["O", 0.8581, 0.0908, 0.4358], ["O", 0.7459, 0.9226, 0.2702], ["Hf", 0.7616, 0.227, 0.525], ["O", 0.4285, 0.8088, 0.8303], ["Ga", 0.3673, 0.3924, 0.3444], ["Ga", 0.0658, 0.5824, 0.1744], ["O", 0.5492, 0.8429, 0.4055], ["O", 0.0964, 0.0792, 0.3795], ["O", 0.9743, 0.8575, 0.3873], ["O", 0.3859, 0.0862, 0.8809], ["O", 0.7608, 0.6736, 0.3405], ["Ga", 0.5047, 0.0475, 0.1162], ["O", 0.8363, 0.1235, 0.9283], ["Ga", 0.6377, 0.9828, 0.37], ["Ga", 0.3119, 0.1242, 0.7267], ["O", 0.1958, 0.4815, 0.1537], ["Ga", 0.2022, 0.0318, 0.4875], ["O", 0.2589, 0.2764, 0.0259], ["Ga", 0.8946, 0.64, 0.673], ["O", 0.59, 0.6952, 0.1713], ["O", 0.2508, 0.8946, 0.0134], ["O", 0.3079, 0.6089, 0.6834], ["O", 0.0998, 0.1133, 0.9999], ["Ga", 0.5526, 0.4731, 0.9046], ["O", 0.8217, 0.3312, 0.8225], ["O", 0.9887, 0.5604, 0.797], ["Ga", 0.491, 0.2947, 0.5756], ["O", 0.0836, 0.3059, 0.4503], ["O", 0.7291, 0.1436, 0.6938], ["O", 0.7089, 0.4702, 0.2515], ["O", 0.1425, 0.4131, 0.6429], ["Hf", 0.4085, 0.6019, 0.5451], ["O", 0.1273, 0.7019, 0.2698], ["O", 0.6107, 0.9225, 0.7293], ["Ga", 0.9458, 0.9151, 0.2303], ["O", 0.6767, 0.4343, 0.9977], ["O", 0.1059, 0.9223, 0.1786], ["Ga", 0.595, 0.0536, 0.6484], ["O", 0.2456, 0.5205, 0.879], ["O", 0.5388, 0.0752, 0.2716], ["O", 0.3413, 0.0056, 0.4069], ["Hf", 0.9462, 0.1791, 0.0645], ["O", 0.344, 0.0874, 0.1536], ["O", 0.8144, 0.2966, 0.0845], ["Hf", 0.8574, 0.7347, 0.9458], ["O", 0.4125, 0.4253, 0.6279]]}, "run_times": ["r²SCAN and HSE06 on the channel's crystal in our DFT code (8 atoms): 120 s on 16 vCPUs (Intel Xeon).", "melt, quench and vibrations of the glass with PET-MAD, 6 runs (114 atoms): 2,426 to 3,129 s each on 4 vCPUs (AMD EPYC).", "r²SCAN relaxation of the glass in our DFT code, 6 runs (114 atoms): 169 to 341 s each on 16 vCPUs (AMD EPYC, Intel Xeon).", "levels of the glass in our DFT code, once with HSE06 and twice with dielectric-dependent PBE0, 6 runs (114 atoms): 512 to 925 s each on 16 vCPUs (AMD EPYC, Intel Xeon).", "melt and quench of the insulator on the channel with PET-MAD, 10 runs (234 atoms): 522 to 1,609 s each on 16 vCPUs (AMD EPYC, Intel Xeon).", "r²SCAN relaxation of the stack in our DFT code, 10 runs (234 atoms): 173 to 796 s each on 16 vCPUs (AMD EPYC, Intel Xeon)."]}